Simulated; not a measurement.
{"film": "amorphous La₂O₃", "guest": "Co", "charge": "+1", "method": "Plane-wave PAW DFT in our DFT code, at Γ, in fixed periodic cells with one added atom of the guest. Many starts were proposed by a learned potential, and r²SCAN found every structure here, with a cutoff of 330 eV, coarse grids and a held total spin. Energies are single points at those structures, with a free spin and the program's search for lower electronic states, in r²SCAN, r²SCAN+rVV10 and PBEsol at 570 eV, and in HSE06 and DD-PBE0 at 510 eV. (The cutoffs are smooth, and the program's warnings quote their upper ends, 10% higher.) Another method may prefer another site, spin or path than r²SCAN's. DD-PBE0 is PBE0 with 1/ε∞ of exact exchange, here 0.24. A full shell with a wide gap was tested for a magnetic state only in r²SCAN. There is no spin–orbit coupling, and no thermal or zero-point term. A cell's highest filled and lowest empty Kohn–Sham levels are given where they lie at the guest, shifted for its images, which can put them outside the gap.", "cells": "The film is modelled by 6 periodic cells, with no surface, which were chosen from 9 for a low energy and a wide gap. First the learned potential PET-MAD-S 1.6 quenched them from the melt at a median rate of about 400 K/ps, with springs to keep hot anions from pairing. r²SCAN, in an earlier build of our DFT code, then aged each by keeping whichever of over 100 local disturbances lowered it, and r²SCAN+rVV10 relaxed it to zero stress. This record uses 2 of them. Cell 2 is left out, as its film partly crystallised during the searches.", "check_against_measurements": "This film and charge haven't been checked. In the method's main check, which it missed, singly charged ions' barriers in SiO₂ and As₂Se₃ were about a quarter too low. Six looser comparisons were from 56% too low to 31% too high, and four disputed or doubtful measurements were missed by factors of 2 to 9.", "known_errors": "Cells' barriers scatter by a median 21% of their mean. A missed chain leaves a barrier too high, and a missed site too low. Searched twice as hard from another seed, 11 barriers under 2.8 eV moved by a mean of 7% (37% at worst). Higher ones are usually too high: 11 moved by a mean of 12% (39% at worst), mostly downwards. The RPA, at r²SCAN's structures, differed from 113 full shells' barriers by a mean of 4%, and VASP's r²SCAN from 14 barriers by 1%. In cells four times as large, 9 barriers at charge +1 moved by a mean of 1.4%, and 3 other saddles weren't found again. Real films have rarer and deeper traps, and other defects, than a few small cells do.", "film_alone": {"atoms_in_a_cell": {"La": 42, "O": 63}, "density_g_per_cm3": 6.2, "r²SCAN_permittivity_at_Γ_as_a_median_of_three_cells": {"static": 26.45, "optical": 4.24}, "gap_at_Γ_eV": {"r²SCAN": 3.77, "r²SCAN+rVV10": 3.68, "PBEsol": 3.3, "HSE06": 4.79, "DD-PBE0": 5.44}}, "definitions": "A cell's barrier is the highest top on the lowest chain of hops found that takes the guest from its lowest site to a site at least 10 Å away, and counts from the lowest site. The search, in r²SCAN, pulled the guest from the low sites in many directions, ran elastic bands between some of them, converged the saddles that mattered, and relaxed to both sides of each. The other methods were run only at the first site and r²SCAN's one or two highest tops, so they can miss their own highest. It's that atom's own barrier, with no field and no other defect. The charge is the whole cell's, and the barrier has no correction for its images. The film's strain energy is that of its atoms as they stand, with the guest taken away, over the untouched film. Its lasting change compares the last site with the first, each emptied and relaxed. Two of the film's atoms count as bonded up to 0.33 Å over their covalent radii's sum, unless both are Si, Ge, B or P and they share two or more N, O or C neighbours. A bond is listed as broken or made only if their distance also changes by over 0.5 Å, and a metal's contacts with metals, Si or Ge aren't listed.", "this_charge's_mean_energy_over_the_stablest_at_mid-gap_eV": {"r²SCAN": 0.0, "HSE06": 0.5}, "mean_barrier_eV": {"r²SCAN": 2.32, "r²SCAN+rVV10": 2.34, "PBEsol": 2.07, "HSE06": 2.3, "DD-PBE0": 2.32}, "methods_spread_percent_of_r²SCAN's": 12, "methods_agree_on_the_cells'_order": true, "rates": {"about": "log₁₀ of the rate a second of such a move, from each method's mean barrier, with an assumed prefactor of 10¹³ a second, no field, and the film and the charge unchanged. An error of 0.2 eV is 1.5 powers of ten at 400 °C.", "100 °C": {"r²SCAN": -18.3, "r²SCAN+rVV10": -18.6, "PBEsol": -15.0, "HSE06": -18.1, "DD-PBE0": -18.3, "r²SCAN's_slowest_and_fastest_cells": [-23.7, -12.9]}, "400 °C": {"r²SCAN": -4.4, "r²SCAN+rVV10": -4.5, "PBEsol": -2.5, "HSE06": -4.2, "DD-PBE0": -4.4, "r²SCAN's_slowest_and_fastest_cells": [-7.3, -1.3]}}, "by_cell": {"cell 1": {"search": "4 paths that a learned potential proposed, 131 pulls and 4 bands met 88 sites and 16 converged saddles, in 7,515 force calls, of which the last 3,755 gained little or nothing.", "barrier_eV": {"r²SCAN": 2.72, "r²SCAN+rVV10": 2.73, "PBEsol": 2.51, "HSE06": 2.8, "DD-PBE0": 2.82}, "r²SCAN": {"lowest_site": {"film's_bonds_changed": "none", "neighbours_Å": "O 1.75, O 1.77, La 3.19, La 3.69", "guest's_Bader_charge_e": 0.53, "cell's_moment_μB": 2.0, "guest's_Hirshfeld_moment_μB": 1.82, "highest_filled_level": {"over_the_film's_valence_edge_eV": 0.84, "share_on_the_guest": 0.88}, "lowest_empty_level": {"over_the_film's_valence_edge_eV": 3.29, "share_on_the_guest": 0.76}, "film's_strain_energy_eV": 0.8, "atoms_within_3.6_Å_of_the_guest_xyz": "O 1.57 -0.74 0.22; O -1.59 0.77 0.06; La -1.89 -2.45 0.76; La 2.39 0.74 2.12; La -2.00 1.20 2.36; O 0.21 0.56 3.36; La -1.18 3.14 -0.85; O -1.49 -1.16 -2.97; La 3.19 -0.32 -1.59"}, "highest_top": {"distance_from_the_lowest_site_Å": 8.7, "film's_bonds_changed_since_then": {"broken": {"La–O": 4}, "made": {"La–O": 3}}, "neighbours_Å": "O 1.72, O 1.85, O 2.12, La 2.66, La 2.79", "guest's_Bader_charge_e": 0.68, "cell's_moment_μB": 2.0, "guest's_Hirshfeld_moment_μB": 1.77, "highest_filled_level": {"over_the_film's_valence_edge_eV": 1.29, "share_on_the_guest": 0.64}, "lowest_empty_level": {"over_the_film's_valence_edge_eV": 2.97, "share_on_the_guest": 0.66}, "film's_strain_energy_eV": 2.28, "atoms_within_3.6_Å_of_the_guest_xyz": "O 0.18 0.96 -1.41; O 1.21 -0.59 1.28; O -1.48 -0.88 1.24; La -0.40 -2.63 0.04; La -0.42 0.86 2.62; O 0.22 2.62 1.19; La 2.77 1.08 0.27; O 0.78 -2.15 -2.00; La -3.00 0.47 -0.03; La 0.27 0.01 -3.46; La -0.06 3.24 -1.27"}, "hops": [{"top_eV": 2.59, "neighbours_at_the_top_Å": "O 1.82, O 1.85, La 2.66, La 2.76", "next_site_eV": 1.46, "neighbours_there_Å": "O 1.84, O 1.86, La 2.91, La 3.26", "guest_moves_Å": 5.0, "film's_largest_move_Å": 0.4, "lesser_sites_passed": 2}, {"top_eV": 2.38, "neighbours_at_the_top_Å": "O 1.79, O 1.88, O 2.33, La 2.63, La 3.47", "next_site_eV": 1.83, "neighbours_there_Å": "O 1.76, O 1.76, La 2.84", "guest_moves_Å": 1.6, "film's_largest_move_Å": 1.5, "lesser_sites_passed": 2}, {"top_eV": 2.48, "neighbours_at_the_top_Å": "O 1.81, O 1.96, O 2.07, La 2.81", "next_site_eV": 2.18, "neighbours_there_Å": "O 1.76, O 1.90, O 2.11, La 2.69, La 2.81", "guest_moves_Å": 2.7, "film's_largest_move_Å": 2.4, "lesser_sites_passed": 3}, {"top_eV": 2.72, "neighbours_at_the_top_Å": "O 1.72, O 1.85, O 2.12, La 2.66, La 2.79", "next_site_eV": 1.64, "neighbours_there_Å": "O 1.74, O 1.80, La 2.84, La 2.95", "guest_moves_Å": 0.7, "film's_largest_move_Å": 1.6}, {"top_eV": 2.68, "neighbours_at_the_top_Å": "O 1.94, O 2.03, O 2.18, O 2.52, La 2.58", "next_site_eV": 1.3, "neighbours_there_Å": "O 1.82, O 2.05, O 2.11, O 2.12, La 2.89", "guest_moves_Å": 3.9, "film's_largest_move_Å": 0.6, "lesser_sites_passed": 3}], "film's_bonds_changed_at_the_end": "none", "lasting_change_in_the_film_eV": 0.0}}, "cell 3": {"search": "4 paths that a learned potential proposed, 106 pulls and 7 bands met 109 sites and 24 converged saddles, in 8,386 force calls, of which the last 4,101 gained little or nothing.", "barrier_eV": {"r²SCAN": 1.92, "r²SCAN+rVV10": 1.94, "PBEsol": 1.62, "HSE06": 1.8, "DD-PBE0": 1.82}, "r²SCAN": {"lowest_site": {"film's_bonds_changed": {"broken": {"La–O": 3}, "made": {"La–O": 4}}, "neighbours_Å": "O 1.79, O 1.80, La 3.48", "guest's_Bader_charge_e": 0.57, "cell's_moment_μB": 2.0, "guest's_Hirshfeld_moment_μB": 1.87, "highest_filled_level": {"over_the_film's_valence_edge_eV": 1.3, "share_on_the_guest": 0.86}, "film's_strain_energy_eV": 1.73, "atoms_within_3.6_Å_of_the_guest_xyz": "O -0.99 -1.43 0.40; O 0.92 1.53 -0.23; La 2.09 0.66 -2.17; O 1.85 0.23 2.49; La -1.55 -0.67 2.68; O -1.75 1.76 2.05; La -0.78 3.24 0.47; O -2.43 2.16 -0.97; La 3.03 -1.40 0.98"}, "highest_top": {"distance_from_the_lowest_site_Å": 4.5, "film's_bonds_changed_since_then": {"broken": {"La–O": 6}, "made": {"La–O": 4}}, "neighbours_Å": "O 1.86, O 1.98, O 2.25, La 2.81, La 2.87, La 2.90", "guest's_Bader_charge_e": 0.68, "cell's_moment_μB": 2.0, "guest's_Hirshfeld_moment_μB": 1.85, "highest_filled_level": {"over_the_film's_valence_edge_eV": 1.63, "share_on_the_guest": 0.8}, "film's_strain_energy_eV": 2.07, "atoms_within_3.6_Å_of_the_guest_xyz": "O -0.05 -1.44 -1.18; O -0.29 1.91 -0.43; O -0.82 -0.43 2.05; La -1.71 -2.17 0.52; La 1.70 1.32 -1.89; La -2.17 1.50 1.20; O 3.19 0.02 -0.19; O -3.33 -0.44 -0.20"}, "hops": [{"top_eV": 0.42, "neighbours_at_the_top_Å": "O 1.85, O 1.98, O 2.34", "next_site_eV": 0.25, "neighbours_there_Å": "O 1.86, O 1.94, O 2.28", "guest_moves_Å": 0.8, "film's_largest_move_Å": 1.0, "lesser_sites_passed": 1}, {"top_eV": 1.32, "top_is": "the highest point of a pull or a band, as no saddle converged", "neighbours_at_the_top_Å": "O 1.83, O 1.90, O 2.45, La 2.76", "next_site_eV": 0.77, "neighbours_there_Å": "O 1.86, O 1.92, O 2.22, La 2.91", "guest_moves_Å": 2.7, "film's_largest_move_Å": 0.7, "lesser_sites_passed": 1}, {"top_eV": 1.92, "neighbours_at_the_top_Å": "O 1.86, O 1.98, O 2.25, La 2.81, La 2.87, La 2.90", "next_site_eV": 0.22, "neighbours_there_Å": "O 1.89, O 1.97, O 2.16, La 2.84, La 3.35", "guest_moves_Å": 5.3, "film's_largest_move_Å": 0.9, "lesser_sites_passed": 5}, {"top_eV": 1.8, "neighbours_at_the_top_Å": "O 1.79, O 2.06, O 2.06, La 2.69, La 2.92", "next_site_eV": 0.75, "neighbours_there_Å": "O 1.72, O 1.73, La 3.31", "guest_moves_Å": 3.1, "film's_largest_move_Å": 1.2, "lesser_sites_passed": 2}], "film's_bonds_changed_at_the_end": {"broken": {"La–O": 6}, "made": {"La–O": 6}}, "lasting_change_in_the_film_eV": -0.46}}}, "run_times": ["further relaxations at one charge, in r²SCAN at the searches' cutoff, in our DFT code, 2 runs (106 atoms): 10,186 to 15,222 s each on 16 vCPUs (Intel Xeon).", "a stretch of the search for hops, in r²SCAN at the searches' cutoff, in our DFT code, 3 runs (106 atoms): 8,869 to 9,912 s each on 16 vCPUs (AMD EPYC, Intel Xeon).", "a stretch of the search for hops, in r²SCAN at the searches' cutoff, in our DFT code, 4 runs (106 atoms): 429 to 1,703 s each on one H100.", "searches for saddles and their ends with a learned potential, and not DFT, 4 runs (106 atoms): 377 to 595 s each on one shared H100.", "saddles from proposed paths, in r²SCAN at the searches' cutoff, in our DFT code, 2 runs (106 atoms): 308 to 502 s each on one H100.", "single points in r²SCAN, with the search for lower states, in our DFT code, 7 runs (105 to 106 atoms): 231 to 2,569 s each on 8 vCPUs (AMD EPYC, Intel Xeon).", "single points in r²SCAN, then r²SCAN+rVV10, then PBEsol, with the search for lower states, in our DFT code, 6 runs (106 atoms): 772 to 2,028 s each on 8 vCPUs (AMD EPYC, Intel Xeon).", "single points in HSE06, then DD-PBE0, with the search for lower states, in our DFT code, 6 runs (106 atoms): 52 to 81 s each on one H100.", "relaxations of the film with the guest taken out, in r²SCAN at the searches' cutoff, in our DFT code, 2 runs (105 atoms): 834 to 2,156 s each on 4 vCPUs (Intel Xeon).", "bands that could complete a lower chain, in r²SCAN at the searches' cutoff, in our DFT code (106 atoms): 179 s on one H100."]}